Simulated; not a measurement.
{"series": "Loss of X from RuX4 as a radical, in the gas", "what_changes": "the ligand X", "about": "These values are gathered from the members' own records, and the series may have further members that aren't given here. A pair of members is compared in the methods that have both. The methods disagree on it if two put it in opposite orders, each by more than any stated margin, and it's otherwise too close to tell if one is within that margin. Signs are counted likewise. A percentage is null where the mean size is within the margin. Agreement between methods doesn't show that they're right.", "quantities": [{"quantity": "the reaction's enthalpy at 298 K, in kJ/mol", "methods_and_checks": ["Single points, in Gaussian bases, on PBE0-D3(BJ) structures, with shared vibrational and spin–orbit terms. CCSD(T) is in a triple-zeta basis, with MP2's correction to quadruple zeta. A member may never have been made. The check that follows covers only the members that are marked as within it. On 30 measured transition metals' bond enthalpies (nearly all to F, Cl or methyl, and none of them to Zr or Hf), ωB97M-V is off by a mean of 18 kJ/mol (4.8%), and passes the marks that were set beforehand."], "members": [{"member": "RuF4 (X = F)", "ωB97M-V": 323.5, "PBE0-D3(BJ)": 341.7, "r²SCAN-D4": 388.4, "ωB97M(2)": 336.3, "CCSD(T)": 338.4}, {"member": "RuCl4 (X = Cl)", "note": "The methods disagree on the spin of RuCl4: the quintet is lower in r²SCAN-D4. Every value is for the singlet. The DFT code warned of RuCl3 in CCSD(T) (reference not lowest), so that method's value is less sure.", "ωB97M-V": 232.9, "PBE0-D3(BJ)": 237.4, "r²SCAN-D4": 254.3, "ωB97M(2)": 256.6, "CCSD(T)": 228.6}, {"member": "RuBr4 (X = Br)", "note": "The DFT code warned of RuBr3 in CCSD(T) (reference not lowest), so that method's value is less sure.", "ωB97M-V": 180.1, "PBE0-D3(BJ)": 197.3, "r²SCAN-D4": 214.1, "ωB97M(2)": 223.6, "CCSD(T)": 195.7}, {"member": "RuI4 (X = I)", "note": "ωB97M-V's reaction energy is 31 kJ/mol below CCSD(T)'s 206 (both electronic), so the main value is unsure. The DFT code warned of RuI3 in CCSD(T) (reference not lowest), so that method's value is less sure.", "ωB97M-V": 138.9, "PBE0-D3(BJ)": 163.9, "r²SCAN-D4": 175.5, "ωB97M(2)": 200.1, "CCSD(T)": 169.7}], "agreement": {"margin": 4.0, "all methods": {"on_each_member's_sign": {"agree": 4, "disagree": 0}, "on_each_pair's_order": {"agree": 6, "disagree": 0}}, "PBE0-D3(BJ) against ωB97M-V": {"on_each_member's_sign": {"agree": 4, "disagree": 0}, "on_each_pair's_order": {"agree": 6, "disagree": 0}, "mean_difference": 16.2, "mean_absolute_difference_as_percent_of_the_mean_size": 7.4, "mean_absolute_difference_in_changes_between_members_as_percent_of_their_mean_size": 10.3}, "r²SCAN-D4 against ωB97M-V": {"on_each_member's_sign": {"agree": 4, "disagree": 0}, "on_each_pair's_order": {"agree": 6, "disagree": 0}, "mean_difference": 39.2, "mean_absolute_difference_as_percent_of_the_mean_size": 17.9, "mean_absolute_difference_in_changes_between_members_as_percent_of_their_mean_size": 21.9}, "ωB97M(2) against ωB97M-V": {"on_each_member's_sign": {"agree": 4, "disagree": 0}, "on_each_pair's_order": {"agree": 6, "disagree": 0}, "mean_difference": 35.3, "mean_absolute_difference_as_percent_of_the_mean_size": 16.1, "mean_absolute_difference_in_changes_between_members_as_percent_of_their_mean_size": 27.2}, "CCSD(T) against ωB97M-V": {"on_each_member's_sign": {"agree": 4, "disagree": 0}, "on_each_pair's_order": {"agree": 6, "disagree": 0}, "mean_difference": 14.2, "mean_absolute_difference_as_percent_of_the_mean_size": 7.5, "mean_absolute_difference_in_changes_between_members_as_percent_of_their_mean_size": 17.5}}}, {"quantity": "the length of the bond that breaks, in Å", "methods_and_checks": ["Relaxed in PBE0-D3(BJ), in the DFT code. On 33 measured gas-phase bond lengths, PBE0-D3(BJ) is off by a mean of 0.009 Å (0.5%), and passes the marks that were set beforehand."], "members": [{"member": "RuF4 (X = F)", "PBE0-D3(BJ)": 1.836}, {"member": "RuCl4 (X = Cl)", "PBE0-D3(BJ)": 2.17}, {"member": "RuBr4 (X = Br)", "PBE0-D3(BJ)": 2.306}, {"member": "RuI4 (X = I)", "PBE0-D3(BJ)": 2.485}]}]}